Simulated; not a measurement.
{"formula": "Ca6PtZn5", "space_group": "Cmmm", "property": "plasma frequency and Fermi velocity", "method": {"name": "r²SCAN", "program": "The DFT code and BoltzTraP2 26.3.1", "known_error": "In our tests on 28 metals, its plasma frequencies missed the measured ones by 13% in the median and were mostly too high, most of all in the magnets Fe and FeSn, at 1.7 and 2.6 times the measured."}, "notes": ["BoltzTraP2 interpolated the bands from 16704 irreducible k-points. The sums over the Fermi surface are at 300 K, without spin–orbit coupling. The plasma frequency is Drude's, unscreened. All electrons are taken to have one mean free path λ, which isn't calculated. Correlations that make electrons heavier are left out."], "structure": {"cell": {"a": 5.103, "b": 15.345, "c": 7.233}, "sites": [["Ca", "4k", 0, 0, 0.238], ["Ca", "8n", 0, 0.339, 0.245], ["Pt", "2b", 0.5, 0, 0], ["Zn", "2c", 0.5, 0, 0.5], ["Zn", "4i", 0, 0.1762, 0], ["Zn", "4j", 0, 0.1677, 0.5]], "relaxed_in": "r²SCAN", "starting_structure": "a calculated one from the Alexandria database"}, "values": {"plasma_frequency_eV": 5.01, "rms_fermi_velocity_1e5_m_per_s": 6.01, "resistivity_times_mean_free_path_1e-16_ohm_m2": 12.6, "lowest_plasma_frequency_eV": 4.67, "highest_plasma_frequency_eV": 5.22, "resistivity_times_mean_free_path_along_best_axis_1e-16_ohm_m2": 11.6, "resistivity_times_mean_free_path_along_worst_axis_1e-16_ohm_m2": 14.6}, "ground_state": {"method": "r²SCAN", "program": "dft", "energy_above_hull_meV_per_atom": 74, "magnetic_order": "none"}, "notes_on_the_results": {"notes": ["The plasma frequency is 5.22 eV along c, 5.13 along a and 4.67 along b, with a root mean square of 5.01. On their own k-mesh, these sums have 0.63 states per eV and atom at the Fermi level.", "The resistivity times λ is 11.6 × 10⁻¹⁶ Ω m² along c, 12.1 along a and 14.6 along b, with a harmonic mean of 12.6."]}, "run_times": {"this_property": ["r²SCAN single point with band energies, 25 runs (12 atoms, 160 k-points): from 8 s (bands at 60 k-points) to 70 s (bands at 1,856 k-points) on 16 vCPUs (AMD EPYC), summing to 18 min.", "BoltzTraP2, band interpolation and Boltzmann transport, 5 runs (12 atoms, 8 bands): from 6 s (60 irreducible k-points) to 40 s (2,290 irreducible k-points) on 4 vCPUs (Intel Xeon), summing to 73 s.", "BoltzTraP2, band interpolation and Boltzmann transport, 2 runs (12 atoms, 8 bands): 3.5 min (6,182 irreducible k-points) and 20 min (16,704 irreducible k-points) on 32 vCPUs.", "Together these used 18 vCPU-hours."]}}